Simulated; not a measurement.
{"material": "R32 Ni₃S₂(10-11) on R-3c LaCuO₃(01-12)", "family": "joints between two conductors", "design": {"substrate": "LaCuO3", "film": "Ni3S2", "fit": 1}, "method": "One abrupt interface between two stoichiometric slabs in vacuum, at 0 K, with the film strained to the substrate. Each crystal was relaxed beforehand in r²SCAN+rVV10 in VASP. The learned potential PET-MAD ranked its faces and endings, and with D3 chose the arrangement, and but for a ferromagnet set the film's thinning and inner displacements and each slab's far face, which DFT holds as they are. r²SCAN+rVV10 in our DFT code (PAW, 480 eV, dipole correction) relaxed up to 6 Å on each side of the interface, and the same atoms of each slab alone, for up to three pairs of endings. The values are those of the pair with the highest work of separation less what its two cuts cost in the potential.", "check_against_measurements": {"summary": "The works were compared with published values for 30 pairs. The 6 pairs of solid elements, whose values rest on estimated surface energies, were 0.27 J/m² off (root mean square), but the 24 of a metal on a carbide, nitride or boride, mostly measured as liquid drops and then raised by 28% (the median by which the solid metals' calculated surface energies exceed their liquids' measured surface tensions), were 1.3 J/m² too high on average, and their differences hardly beat predicting none (1.15 against 1.26 J/m²). The work functions of 41 faces, nearly all of elements, were 0.31 eV off, and 0.11 eV too low on average. Works between other compounds, and the distance, are unchecked. About a fifth of the library was added after this comparison: most of its magnets, ordered alloys and semimetals, every crystal of over 24 atoms, and those with Pr, Nd or a noble gas.", "properties": {"work of separation": {"bar": "missed, with an error in a change of 1.18 J/m², against a bar of 0.45 and 1.44 for predicting no change", "least_change_taken_as_resolved": "1.45 J/m²"}, "contact potential": {"bar": "missed, with an error in a change of 0.41 eV, against a bar of 0.30 and 0.82 for predicting no change", "least_change_taken_as_resolved": "0.45 eV"}}}, "warnings": ["Nothing tests whether the two crystals would react, or whether this interface could be grown. Other faces, endings or oxygen contents can give very different values."], "caution": "Some of these results are doubtful; see the notes after them.", "substrate": {"formula": "LaCuO3", "space_group": "R-3c", "lattice_lengths_A": [5.47, 5.47, 13.144], "face": "(01-12)", "cells_in_the_ending": 1, "outer_planes_before_relaxing": "Cu₂O₂, O₂ at 0.4 Å, La₂O₂ at 2.1 Å", "bare_work_function_eV": 6.4}, "film": {"formula": "Ni3S2", "space_group": "R32", "lattice_lengths_A": [5.659, 5.659, 7.032], "face": "(10-11)", "cells_in_the_ending": 1, "outer_planes_before_relaxing": "NiS, Ni at 1.0 Å, NiS at 2.0 Å", "bare_work_function_eV": 4.81}, "fit": "2 cells of Ni₃S₂(10-11) on 1 of LaCuO₃(01-12), with [1-210] along [01-1-1], in 29.5 Å² and 60 atoms; the film is strained by −4.3% and −4.6% in the plane and +4.9% along its normal", "values": {"work_of_separation_J_per_m2": 2.09, "shortest_distance_across_A": 1.84, "contact_potential_eV": -1.59}, "standard_errors": {}, "definitions": {"work_of_separation_J_per_m2": "The energy to part the interface into two relaxed slabs, with the film still strained.", "shortest_distance_across_A": "The shortest distance between an atom of the substrate and one of the film.", "contact_potential_eV": "The film's work function less the substrate's, on the bare faces that join."}, "search": ["the learned potential PET-MAD, with D3's dispersion, relaxed 32 placings of 2 pairs of endings, and has a work of separation of 2.39 J/m² for this one", "LaCuO₃ ends, before relaxing and in one cell of its face, in Cu₂O₂, O₂ at 0.4 Å, La₂O₂ at 2.1 Å", "Ni₃S₂ ends, before relaxing and in one cell of its face, in NiS, Ni at 1.0 Å, NiS at 2.0 Å"], "other_endings": ["in the same DFT with LaCuO₃ ending in La₂O₂, Cu₂O₂ at 1.8 Å, O₂ at 2.1 Å, which ranks 0.46 J/m² behind: contact potential +1.51 eV and work of separation 1.62 J/m²"], "bonding": "shortest distance across 1.84 Å (Ni–O, the film's atom first); contacts within 1.17 times their covalent radii and 0.7 Å of both atoms' shortest: Ni–O 13.5 per nm² at 1.84–2.00 Å, Ni–Cu 6.8 per nm² at 2.51–2.56 Å", "structure": {"cell_A": [[5.401, 0.0, 0.0], [0.0, 5.47, 0.0], [0.0, 0.0, 36.0]], "symbols": "La La O O O O Cu Cu O O La La O O O O Cu Cu O O La La O O O O Cu Cu O O Ni S Ni S Ni Ni S Ni S Ni Ni S Ni S Ni Ni S Ni S Ni Ni S Ni S Ni Ni S Ni S Ni", "substrate_atoms": 30, "positions_from_the_learned_potential_A": [[5.2, 2.62, 6.94], [2.49, 0.12, 6.94], [5.37, 0.29, 6.51], [2.65, 2.45, 6.52], [1.13, 3.99, 8.42], [3.83, 4.22, 8.41], [5.28, 5.45, 8.61], [2.58, 2.76, 8.61], [4.04, 1.47, 8.76], [1.34, 1.27, 8.77], [2.58, 5.46, 10.66], [5.28, 2.74, 10.66], [2.62, 2.99, 10.56], [5.31, 5.21, 10.56], [3.87, 1.25, 12.34], [1.17, 1.47, 12.25], [2.61, 2.73, 12.49], [5.33, 5.47, 12.5], [1.4, 4.23, 12.64], [4.08, 3.99, 12.69], [5.35, 2.73, 14.38], [2.66, 5.45, 14.43], [0.04, 0.27, 14.41], [2.55, 2.43, 14.39], [1.06, 3.78, 16.36], [3.91, 4.2, 16.15], [0.06, 0.09, 16.42], [2.65, 2.66, 16.42], [4.4, 1.73, 16.54], [1.76, 0.97, 16.72], [0.1, 2.95, 29.31], [3.52, 2.2, 29.49], [2.24, 3.58, 28.38], [3.54, 4.96, 27.28], [2.91, 1.58, 27.25], [0.2, 2.87, 25.23], [3.55, 2.2, 25.23], [2.26, 3.55, 24.15], [3.55, 4.9, 23.06], [2.9, 1.49, 23.06], [0.2, 2.76, 21.06], [3.53, 2.12, 21.03], [2.24, 3.48, 19.89], [3.66, 4.76, 18.88], [4.89, 3.35, 17.5], [2.8, 0.21, 29.31], [0.82, 4.93, 29.49], [4.94, 0.84, 28.38], [0.84, 2.22, 27.28], [0.21, 4.31, 27.25], [2.9, 0.13, 25.23], [0.85, 4.93, 25.23], [4.96, 0.81, 24.15], [0.85, 2.17, 23.11], [0.2, 4.23, 23.08], [2.84, 0.08, 20.93], [0.83, 4.84, 21.05], [4.94, 0.7, 19.91], [0.67, 2.3, 18.98], [2.05, 0.67, 18.5]], "relaxed_positions_A": [[5.2, 2.62, 6.94], [2.49, 0.12, 6.94], [5.37, 0.29, 6.51], [2.65, 2.45, 6.52], [1.13, 3.99, 8.42], [3.83, 4.22, 8.41], [5.28, 5.45, 8.61], [2.58, 2.76, 8.61], [4.04, 1.47, 8.76], [1.34, 1.27, 8.77], [2.58, 5.46, 10.66], [5.28, 2.74, 10.66], [2.62, 2.99, 10.56], [5.31, 5.21, 10.56], [3.87, 1.25, 12.35], [1.17, 1.47, 12.25], [2.62, 2.73, 12.5], [5.34, 5.47, 12.51], [1.4, 4.22, 12.66], [4.08, 4.0, 12.7], [5.37, 2.73, 14.41], [2.68, 5.45, 14.47], [0.04, 0.27, 14.43], [2.56, 2.43, 14.42], [1.09, 3.79, 16.38], [3.94, 4.18, 16.14], [0.08, 0.07, 16.44], [2.69, 2.65, 16.44], [4.42, 1.72, 16.57], [1.77, 0.98, 16.73], [0.08, 2.92, 29.35], [3.51, 2.16, 29.53], [2.22, 3.54, 28.42], [3.52, 4.92, 27.32], [2.89, 1.55, 27.29], [0.18, 2.84, 25.27], [3.54, 2.16, 25.26], [2.24, 3.51, 24.19], [3.53, 4.87, 23.1], [2.89, 1.46, 23.09], [0.18, 2.79, 21.09], [3.51, 2.14, 21.06], [2.22, 3.51, 19.92], [3.66, 4.76, 18.89], [4.9, 3.35, 17.51], [2.78, 0.18, 29.35], [0.81, 4.9, 29.53], [4.93, 0.81, 28.42], [0.82, 2.19, 27.32], [0.19, 4.28, 27.29], [2.88, 0.1, 25.27], [0.84, 4.9, 25.26], [4.94, 0.78, 24.19], [0.84, 2.13, 23.14], [0.19, 4.2, 23.12], [2.82, 0.12, 20.95], [0.82, 4.87, 21.1], [4.94, 0.7, 19.94], [0.67, 2.31, 19.01], [2.04, 0.66, 18.53]], "largest_force_eV_per_A": 0.076}, "notes_on_the_results": {"known_limit": "The crystals have begun to react or mix, which the values include, where atoms have lost at least half of their shortest bonds to their own crystal and are bonded to the other: 1 Ni of Ni₃S₂ (from Ni to O). Where a line on other endings gives only their values, their warnings weren't printed. Such an ending may have a field, charge in its bands, next to no gap or rearranged atoms, as about half of those in a test of junctions did.", "warnings": ["The interface has rearranged, moving an atom of Ni in Ni₃S₂ by 1.7 Å. The work includes that, and another search could end elsewhere."]}, "run_times": ["structure search with the learned potential PET-MAD and D3 (60 atoms): 175 s on 16 vCPUs (AMD EPYC).", "r²SCAN+rVV10 relaxation of a slab in our DFT code, 5 runs (30 to 60 atoms): 27 to 136 s each on 16 vCPUs (AMD EPYC, Intel Xeon).", "r²SCAN+rVV10 single point of a slab in our DFT code, 5 runs (30 to 60 atoms): 20 to 478 s each on 16 vCPUs (AMD EPYC, Intel Xeon)."]}